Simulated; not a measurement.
{"formula": "Na2InPuF8", "space_group": "Pmmm", "property": "magnetic ground state among collinear orders", "method": {"name": "r²SCAN", "program": "dft", "known_error": "On compounds of Ce, Yb and the actinides in our tests, it told rightly whether a magnet has a net moment or is an antiferromagnet in 29 of 41, and gave moments to 30 of 43 that have no magnetic order."}, "notes": ["The moments are spins alone, and a site's is that within a sphere whose radius is about 0.4 of its atom's shortest bond.", "The values with spin–orbit coupling rest on a further run, with no atom moved and the spins started along c. All the others leave it out. A small change in an actinide's spin doesn't show that the coupling matters little.", "A partly filled 5f shell has several states in r²SCAN, and a calculation can end in one that is up to 0.1 eV per atom above the lowest, with another gap and another ranking of the magnetic orders.", "The moments on plutonium are the spins alone, without the orbital moment, which opposes the spin and is usually as large or larger. The real moments on plutonium, and their order, may be quite different, or they may vanish. With five 5f electrons plutonium's real moment is about 1 μB at most, and with six it is zero, so a larger spin here doesn't mean a larger real moment.", "r²SCAN puts the filled 5f levels of plutonium too high and the empty ones too low, so the real gap may be much wider than r²SCAN's, as it was by 1.5 to 2 eV in our tests of three dioxides.", "The ground state's two gaps alone don't show whether spin–orbit coupling has inverted the bands.", "With spin–orbit coupling a gap in r²SCAN is usually too narrow, unless the bands are inverted, so it needn't be nearer the real one than the gap without."], "caution": "Some of these results are doubtful; see the notes after them.", "values": {"magnetic_order": "ferromagnetic", "kind_of_order_is_decided_in_this_method": false, "net_moment_μB_per_formula_unit": 5.0, "magnetisation_T": 0.37, "site_moments_μB": {"Pu": 4.44}, "with_spin_orbit": {"sizes_of_spin_moments_μB": {"Pu": 4.29}, "net_spin_moment_μB_per_formula_unit": 4.85}, "without_it_on_the_same_k_points": {"sizes_of_spin_moments_μB": {"Pu": 4.44}, "net_spin_moment_μB_per_formula_unit": 5.0}, "list_of_orders": [{"order": "spins opposed in none of the Pu–Pu pairs at 3.81 Å, all at 5.48 Å and all at 7.59 Å", "energy_meV_per_magnetic_atom": -74}, {"order": "spins opposed in all of the Pu–Pu pairs at 3.81 Å, all at 5.48 Å and none at 7.59 Å", "energy_meV_per_magnetic_atom": -5.6}, {"order": "spins opposed in all of the Pu–Pu pairs at 3.81 Å, none at 5.48 Å and all at 7.59 Å", "energy_meV_per_magnetic_atom": -5.6}, {"order": "spins opposed in all of the Pu–Pu pairs at 3.81 Å, none at 5.48 Å and none at 7.59 Å", "energy_meV_per_magnetic_atom": -5.6}, {"order": "parallel spins", "energy_meV_per_magnetic_atom": 0}]}, "structure": {"cell": {"a": 3.808, "b": 5.48, "c": 7.589}, "sites": [["Na", "2q", 0, 0, 0.233], ["In", "1f", 0.5, 0.5, 0], ["Pu", "1h", 0.5, 0.5, 0.5], ["F", "2m", 0, 0.2787, 0], ["F", "2n", 0, 0.2491, 0.5], ["F", "4v", 0.5, 0.2671, 0.2333]], "relaxed_in": "r²SCAN", "starting_structure": "a calculated one from the Alexandria database"}, "ground_state": {"method": "r²SCAN", "program": "dft", "energy_above_hull_meV_per_atom": 35}, "notes_on_the_results": {"notes": ["By their coarse meshes of k-points, the list's energies can be several meV off.", "The magnetic order is undecided, since the lowest states are too close to rank with confidence. One of them has opposed spins and no net moment, and the values are for another.", "No state is clearly lower than this one, of those found from eight collinear starts. The list's distances and energies, per Pu, are from rougher runs with fewer k-points, on the structure relaxed from parallel spins. With the full k-points, and relaxed only where that promised a gain, the best other state lies 0.1 meV per Pu lower. That is so slight that parallel spins are shown by convention. The list leaves out further states, from −5.4 up.", "The rougher runs and the final ones disagree by far more than their k-points explain, so they probably reached different fillings of the orbitals. So the differences from parallel spins in the list aren't couplings of the spins, and the order is in doubt."]}}